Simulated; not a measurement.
{"formula": "Sr2Pt4AuSn3", "space_group": "P-4m2", "property": "Mössbauer parameters", "of": {"nucleus": "119Sn"}, "method": {"name": "r²SCAN", "program": "dft", "known_error": "In our tests its isomer shifts missed 27 measured ones by 0.12 mm/s on average, and its splittings were typically a quarter off, and too large for tin(II)."}, "notes": ["The parameters are for atoms at rest. Velocities are for the γ ray of 23.87 keV. The splitting has the sign of eQVzz, for the excited level's tabulated quadrupole moment Q of −132 mb (Stone, IAEA, INDC(NDS)-0833, 2021). A site's number counts its element's sites in the structure's order.", "The isomer shift is against CaSnO₃ or SnO₂, from the density at the nucleus by a straight line that is fitted to the measured shifts of 27 sites. How well it ranks similar crystals hasn't been tested.", "Spin–orbit coupling is left out, which can move the gradients at and beside Pt, Au and Sn. In our tests it moved some heavy elements' by next to nothing, and Bi's in Bi₂Se₃ by over half."], "structure": {"cell": {"a": 4.578, "c": 10.87}, "sites": [["Sr", "2g", 0, 0.5, 0.2547], ["Pt", "1a", 0, 0, 0], ["Pt", "1b", 0.5, 0.5, 0], ["Pt", "2g", 0, 0.5, 0.6359], ["Au", "1c", 0.5, 0.5, 0.5], ["Sn", "1d", 0, 0, 0.5], ["Sn", "2g", 0, 0.5, 0.8751]], "relaxed_in": "r²SCAN", "starting_structure": "a calculated one from the Alexandria database"}, "values": {"sites": {"Sn1": {"isomer_shift_mm_per_s": 1.91, "quadrupole_splitting_mm_per_s": 0.88, "Vzz_1e21_V_per_m2": -10.6, "asymmetry": 0, "Vzz_axis": "along c"}, "Sn2": {"isomer_shift_mm_per_s": 1.61, "quadrupole_splitting_mm_per_s": 0.41, "Vzz_1e21_V_per_m2": -4.98, "asymmetry": 0.12, "Vzz_axis": "along c (towards a neighbouring Pt)"}}, "mean_isomer_shift_mm_per_s": 1.71}, "ground_state": {"method": "r²SCAN", "program": "dft", "energy_above_hull_meV_per_atom": 46, "magnetic_order": "none"}, "notes_on_the_results": {"notes": ["By Löwdin's projections, Sn1's valence shell holds 1.45 s and 2.78 p electrons, of which the p orbital along the axis of Vzz holds 0.99 electrons, and the two across it 0.90 each on average; Sn2's valence shell holds 1.36 s and 2.80 p electrons, of which the p orbital along the axis of Vzz holds 0.93 electrons, and the two across it 0.93 each on average. These counts move charge from anions to cations, so they compare only between sites with like neighbours, and to about 0.03 electron. In our tests an imbalance of under 0.2 electron followed the gradient poorly. In a few test crystals an s electron was worth about +3.6 mm/s of shift, and a p electron −0.4."]}, "run_times": {"this_property": ["r²SCAN single point with electric field gradients (10 atoms, 1,690 k-points): 30 s on 16 vCPUs (AMD EPYC).", "r²SCAN single point with electric field gradients (10 atoms, 784 k-points): 51 s on 4 vCPUs (AMD EPYC).", "r²SCAN single point (10 atoms, 384 k-points): 44 s on 4 vCPUs (AMD EPYC).", "Together these used 14 vCPU-minutes."]}}